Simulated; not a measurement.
{"material": "amorphous Si₉₃H₇ at 2.326 g/cm³", "family": "covalent amorphous films", "design": {"base": "Si", "second": "H", "second_percent": 7, "third": null, "third_percent": 0, "fourth": null, "fourth_percent": 0, "packing": 101}, "nominal_atomic_percent": {"H": 7.0, "Si": 93.0}, "method": "One cell of this glass, which learned potentials quenched from the melt and DFT then relaxed. One cell's values scatter about the glass's. Springs hindered gas molecules from forming while it was hot, and where there is Si they also hinder any O from bonding to C or H. The density is an input. So fast a quench leaves far more dangling bonds than a real film has, and the composition may really crystallise or unmix. VASP then calculated the cells in r²SCAN+rVV10 at one k-point, without spin. A cell counts as relaxed if no force is over 0.15 eV/Å. A learned potential proposes how the ions follow a strain or a field, and directions in which it slides are pinned. That can leave one cell's modulus a fifth too high. The moduli are Voigt's averages, an upper bound. Neighbours are counted within 0.4 Å of the sum of their covalent radii but not across four-membered rings, and their means are over the atoms other than hydrogen. The mean bond length averages each kind of bond's median, and leaves out bonds to hydrogen. The formation energy is from the elements' crystals and molecules, whose runs had their own cutoff and k-meshes, with no correction. The electrons' responses are plain r²SCAN's. The spectrum is of independent electrons on a finer mesh, with the empty bands raised by HSE06's shift. The index is at 633 nm, from ε∞ in a finite field, with that spectrum's dispersion. A defect's absorption can pull a cell's index below √ε∞.", "check_against_measurements": {"summary": "Against measurements on deposited films, at their measured densities, this method's mean error, and its root-mean-square error in a change, were: Young's modulus 15% high and 31% (9 cases, and 4 with no value); index 31% high and 76% (10 cases, and 7 with no value); dielectric constant κ 4% low and 23% (13 cases, and 1 with no value). Over amorphous materials of all sorts, they were 1% high and 2% for 50 bond lengths, and 1% high and 13% for 53 coordination numbers. The index did no better than predicting no change. No formation energy or thermal conductivity was compared.", "properties": {"Young's modulus": {"bar": "missed, with an error in a change of 31%, against a bar of 22% and 143% for predicting no change", "least_change_taken_as_resolved": "37%"}, "dielectric constant κ": {"bar": "missed, with an error in a change of 23%, against a bar of 15% and 40% for predicting no change", "least_change_taken_as_resolved": "27%"}, "mean bond length": {"bar": "missed, with an error in a change of 2.7% among films, against a bar of 2% and 22% for predicting no change", "least_change_taken_as_resolved": "4%"}, "mean coordination number": {"bar": "missed, with an error in a change of 13% (15% among films), against a bar of 10% and 69% for predicting no change", "least_change_taken_as_resolved": "17%"}}, "failed": {"refractive index": "an error in a change of 76%, against a bar of 3.5% and 18% for predicting no change"}}, "atoms_in_the_cell": {"H": 6, "Si": 96}, "density_g_per_cm3": 2.326, "youngs_modulus_gpa": 115.046, "mean_coordination": 3.958, "mean_bond_length_angstrom": 2.345, "formation_energy_ev_per_atom": 0.254, "pressure_gpa": 1.519, "bulk_modulus_gpa": 77.126, "shear_modulus_gpa": 45.967, "failures": [], "structure_from_the_learned_potential": {"cubic_cell_side_angstrom": 12.449, "positions_angstrom": {"H": [[9.292, 1.916, 5.663], [6.617, 9.258, 5.908], [8.864, 10.52, 4.16], [8.786, 9.116, 6.067], [10.589, 12.414, 3.459], [9.714, 10.542, 6.732]], "Si": [[7.045, 0.178, 1.011], [4.949, 1.089, 8.67], [2.312, 1.459, 1.512], [5.055, 6.455, 6.979], [4.068, 5.762, 8.933], [4.45, 1.039, 4.576], [1.863, 7.048, 4.391], [10.582, 4.515, 11.692], [3.52, 8.745, 11.58], [7.411, 3.98, 3.91], [6.694, 10.382, 8.795], [3.187, 10.356, 9.866], [10.64, 6.897, 5.703], [12.436, 8.374, 11.584], [11.702, 7.73, 9.473], [10.319, 2.012, 9.169], [6.441, 8.29, 9.733], [1.354, 0.06, 7.227], [11.33, 10.954, 9.284], [3.723, 10.036, 6.032], [9.092, 8.04, 7.024], [0.219, 10.025, 2.232], [7.517, 2.34, 0.133], [2.65, 3.281, 7.056], [12.071, 4.615, 2.585], [3.901, 7.756, 5.414], [6.044, 10.504, 6.5], [7.378, 6.261, 4.413], [10.235, 4.141, 8.182], [5.242, 9.61, 0.596], [1.281, 4.951, 9.82], [10.455, 2.836, 2.656], [8.532, 9.51, 3.109], [2.01, 6.068, 7.943], [5.629, 5.899, 12.444], [9.566, 8.603, 9.224], [11.22, 12.186, 4.79], [9.688, 10.012, 1.171], [10.989, 4.517, 6.021], [0.14, 4.29, 0.383], [3.063, 11.89, 0.691], [4.721, 7.072, 10.651], [0.146, 8.136, 5.608], [5.127, 11.631, 9.994], [8.9, 10.963, 9.752], [5.191, 3.268, 4.284], [9.319, 7.368, 3.836], [5.212, 11.824, 12.33], [6.152, 9.735, 2.844], [12.231, 0.676, 8.94], [1.881, 7.395, 0.035], [3.51, 3.4, 0.769], [9.272, 5.57, 0.796], [7.101, 9.005, 11.87], [8.071, 5.003, 8.326], [1.569, 4.754, 3.915], [1.297, 1.346, 10.544], [3.486, 1.056, 6.856], [3.717, 4.432, 2.85], [9.465, 11.933, 6.299], [9.484, 3.12, 4.796], [5.573, 7.631, 3.765], [11.378, 11.522, 1.009], [2.364, 10.956, 4.296], [1.89, 11.679, 11.184], [0.721, 3.523, 5.723], [4.521, 6.495, 2.056], [8.166, 6.777, 9.894], [0.518, 2.045, 0.189], [4.745, 3.403, 9.739], [11.334, 8.383, 1.124], [6.159, 12.117, 3.404], [8.404, 3.7, 1.818], [5.523, 3.555, 11.978], [2.128, 10.242, 7.766], [7.371, 6.525, 6.721], [2.545, 7.78, 2.204], [0.925, 8.2, 7.829], [0.523, 1.191, 5.286], [2.581, 10.109, 2.158], [2.116, 5.122, 12.024], [10.9, 1.325, 0.846], [8.286, 10.979, 12.076], [10.728, 6.494, 2.264], [12.25, 10.711, 11.408], [7.236, 12.288, 5.522], [0.095, 10.243, 4.557], [2.44, 2.999, 9.366], [11.431, 5.387, 9.721], [6.901, 1.279, 7.416], [8.868, 0.469, 8.323], [6.332, 3.476, 7.933], [4.737, 4.214, 6.367], [9.682, 2.327, 11.478], [7.738, 6.815, 12.175], [2.269, 0.823, 3.785]]}}, "structure_relaxed_by_dft": {"cubic_cell_side_angstrom": 12.449, "positions_angstrom": {"H": [[9.301, 1.942, 5.709], [6.634, 9.213, 5.922], [8.824, 10.518, 4.187], [8.806, 9.11, 6.039], [10.578, 12.381, 3.445], [9.711, 10.496, 6.672]], "Si": [[7.03, 0.199, 0.985], [4.946, 1.132, 8.621], [2.29, 1.464, 1.516], [5.106, 6.457, 6.981], [4.079, 5.848, 8.93], [4.436, 1.058, 4.571], [1.872, 7.044, 4.409], [10.552, 4.511, 11.697], [3.512, 8.766, 11.61], [7.413, 3.972, 3.889], [6.628, 10.382, 8.8], [3.196, 10.373, 9.875], [10.659, 6.905, 5.698], [12.439, 8.376, 11.583], [11.717, 7.751, 9.468], [10.339, 2.002, 9.165], [6.426, 8.287, 9.74], [1.353, 0.041, 7.216], [11.389, 10.928, 9.204], [3.738, 10.023, 6.058], [9.085, 8.028, 7.005], [0.232, 10.02, 2.244], [7.498, 2.36, 0.101], [2.617, 3.319, 7.046], [12.065, 4.599, 2.589], [3.909, 7.736, 5.433], [6.06, 10.472, 6.496], [7.4, 6.251, 4.404], [10.222, 4.134, 8.183], [5.241, 9.627, 0.579], [1.236, 4.958, 9.869], [10.445, 2.821, 2.653], [8.544, 9.519, 3.102], [1.993, 6.028, 7.985], [5.637, 5.905, 0.039], [9.573, 8.579, 9.214], [11.233, 12.181, 4.773], [9.708, 10.03, 1.17], [10.976, 4.533, 6.017], [0.12, 4.304, 0.383], [3.046, 11.884, 0.709], [4.719, 7.096, 10.703], [0.171, 8.143, 5.631], [5.114, 11.698, 9.998], [8.854, 10.888, 9.733], [5.192, 3.278, 4.284], [9.33, 7.375, 3.824], [5.184, 11.852, 12.327], [6.151, 9.72, 2.818], [12.269, 0.692, 8.957], [1.88, 7.405, 0.059], [3.488, 3.409, 0.757], [9.27, 5.574, 0.82], [7.106, 9.016, 11.865], [8.057, 4.983, 8.372], [1.57, 4.746, 3.913], [1.335, 1.361, 10.566], [3.461, 1.084, 6.84], [3.708, 4.422, 2.847], [9.475, 11.897, 6.261], [9.476, 3.116, 4.796], [5.587, 7.629, 3.786], [11.412, 11.532, 1.02], [2.39, 10.936, 4.321], [1.881, 11.673, 11.19], [0.7, 3.516, 5.714], [4.533, 6.487, 2.078], [8.156, 6.783, 9.911], [0.502, 2.055, 0.194], [4.71, 3.533, 9.714], [11.332, 8.378, 1.119], [6.148, 12.105, 3.395], [8.402, 3.69, 1.797], [5.505, 3.581, 11.964], [2.141, 10.22, 7.789], [7.406, 6.48, 6.712], [2.556, 7.782, 2.219], [0.963, 8.169, 7.849], [0.522, 1.2, 5.268], [2.595, 10.104, 2.187], [2.099, 5.129, 12.039], [10.88, 1.32, 0.837], [8.303, 10.979, 12.069], [10.753, 6.49, 2.271], [12.234, 10.723, 11.398], [7.246, 12.256, 5.5], [0.115, 10.246, 4.572], [2.416, 3.022, 9.371], [11.393, 5.397, 9.732], [6.937, 1.247, 7.397], [8.932, 0.433, 8.287], [6.322, 3.437, 7.902], [4.715, 4.223, 6.351], [9.677, 2.316, 11.467], [7.746, 6.834, 12.199], [2.258, 0.807, 3.776]]}}, "run_times": ["melt and quenches on learned NEPs in LAMMPS, and an anneal on PET-MAD-S 1.6, 6 runs (102 to 108 atoms): 3,244 to 3,639 s each on 4 vCPUs (AMD EPYC).", "r²SCAN+rVV10 relaxation in VASP, 6 runs (102 to 108 atoms): 194 to 645 s each on 16 vCPUs (AMD EPYC, Intel Xeon).", "r²SCAN response to a field in VASP, 2 runs (102 to 107 atoms): 754 to 1,323 s each on 16 vCPUs (AMD EPYC).", "r²SCAN+rVV10 force constants in VASP, 2 runs (102 to 107 atoms): 395 to 479 s each on 16 vCPUs (AMD EPYC).", "r²SCAN+rVV10 elastic constants in VASP, 6 runs (102 to 108 atoms): 352 to 763 s each on 16 vCPUs (AMD EPYC, Intel Xeon).", "HSE06 levels in VASP, 4 runs (102 to 107 atoms): 36 to 84 s each on 16 vCPUs (AMD EPYC).", "r²SCAN optical spectrum in VASP, 4 runs (102 to 107 atoms): 187 to 434 s each on 16 vCPUs (AMD EPYC, Intel Xeon).", "r²SCAN response to a field in VASP, with no result, 2 runs: 39 to 48 s each on 16 vCPUs (AMD EPYC, Intel Xeon)."]}